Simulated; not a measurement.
{"title": "A matched pair for the selective deposition of HfO₂: HfCl₄, with no inhibitor, on Cu(111) and on ZnO", "precursor": "HfCl₄ [hafnium tetrachloride]", "series": ["Selective deposition: each precursor, with no inhibitor, on two surfaces. The first is bare Cu(111), and the second is hydroxylated wurtzite ZnO(0001), with 5.6 bridging OH per nm²", "Selective deposition: HfCl₄ [hafnium tetrachloride], with no inhibitor, on two surfaces. The first is bare Cu(111), and the second is each member in turn"], "method": "Plane-wave PAW DFT, on periodic slabs. Learned potentials quenched any glass and proposed the poses and paths, and r²SCAN+rVV10 refined the lowest, so it gives the structures, bond lengths and charges. The other functionals' energies are single points on those structures, with hybrids only where the slab has a gap. A lower pose or path may exist, and only a few sorts of first reaction were searched.", "known_errors": "Such calculations failed our test of whether they predict a measured selectivity. A kinetic rule, which we fixed beforehand, turned their energies into a call of growth on one surface, on the other, or with no selectivity. It was right for 22 of 50 published cases (44%), where always saying “no selectivity” is right for 25. Of the 25 selective cases it got 6 and had 3 backwards, and it called 9 of the other 25 selective. Where all the functionals agreed it was right for 19 of 38. On 24 further cases it got 11, as does that same guess. This tests the slabs, the energies and that rule together, and says nothing of any one energy's accuracy. The simpler comparisons of rates that are given here weren't tested themselves, and neither they nor the methods' agreement should be read as a forecast of whether or where a film grows. Each surface is one small, ideal patch, which is taken to stay as it is. A rate is that of the most reactive site that was found, however scarce, so a face with few such sites can seem as reactive as one with many. Steps, grain boundaries, dirt, later reactions, the precursor's decomposition in the gas and the growth of nuclei are left out, so a ratio of first steps' rates isn't a film's selectivity. This method's transition states missed our check against measurements: r²SCAN+rVV10 put 18 of 19, mostly of small molecules on silicon and metals, lower against the gas than experiments do, and was off by 0.38 eV on average (76% of their mean size, or 3.7 decades in a rate at 250 °C), and rev-vdW-DF2 by 0.30 eV (59%). A second check judged r²SCAN+rVV10's mean errors by pass marks that we fixed beforehand. Its measurements are mostly of small molecules, and its desorptions mostly of weakly bound ones, near 200 K. The 55 free-energy barriers to desorption from metals were 22% off, mostly too high, which passes, but is no better than guessing one value for all (rev-vdW-DF2 was 30% off, mostly too low, and misses). Without Au and Ag r²SCAN+rVV10's error is 32%, which would miss. The 31 on bare oxides and graphite were 18% off, which passes (rev-vdW-DF2 was 29% off, and misses). The 20 prefactors of desorption were 1.5 decades off, mostly too high, which only just passes, but is no better than guessing one value for all. The 16 free-energy barriers to a first reaction on metals were 26% off, mostly too low, which misses (rev-vdW-DF2 was 26% off, mostly too low, and misses). The 14 free-energy barriers to a layer's decomposition on metals were 51% off, mostly too high, which misses, and is no better than guessing one value for all (rev-vdW-DF2 was 50% off, and misses). The worst was four times too high, in a perfect layer that left its fragments no free site, and 3 more layers gave no value. The 10 chances that a precursor reacts at a collision were 4.2 decades off, too high in 8, which misses, and is no better than guessing one value for all (rev-vdW-DF2 was 4.0 decades off, too high in 8, and misses). About half of those references are our estimates from the dose that saturates a face, whereas the calculation is for its best site. The 12 chances that H₂ or CH₄ reacts at a collision with a metal were 1.6 decades off, too high in 12, which passes (rev-vdW-DF2 was 1.0 decades off, too high in 10, and passes). The 43 full layers' densities were 27% off, which misses. On metals the outcome was right for 42 of 43 molecules that react on heating, and 18 of 27 that leave whole, which misses. Another 5 of its slowest cases hadn't ended. No rate was checked for a precursor of Mo, Ru or Hf, on a native oxide, or for any precursor on a layer.", "definitions": "Energies are electronic ones, in eV, with no zero-point term. A binding energy, a top and a reaction energy count from the surface and the molecule apart, and are negative where they lie lower. A reaction's top is its highest saddle, or what stands in for one, and its products may lie higher still. Its barrier is that top above the whole molecule's bound state, as it's given. No barrier was searched between that state and the gas or a path's start, so the desorption barrier is taken as the binding's size. A reaction's values are those of the site where its path was followed, and its product may lie lower at another. A table of the fastest reaction's rates takes each method's own fastest at each temperature. A star marks what is bound to the surface, and ·H a molecule or ligand that has taken up a hydrogen.", "rates": {"about": "Rates are by transition-state theory, from each named method's energies on r²SCAN+rVV10's structures, with a value for each temperature. The spread is the range of the methods' logarithms. rev-vdW-DF2 and optB88-vdW are close kin, so their agreement shows little. Gases are ideal, with their translation, rigid rotation, symmetry number and spin. Calculated vibrations are r²SCAN+rVV10's harmonic ones, of the whole molecule and of the surface's light atoms that it engages. A small imaginary one counts as real, and any under 50 cm⁻¹ is raised to that. Every site is taken to cover 0.2 nm², to match the calculated one, to ignore its neighbours and to trap each molecule that strikes it while it's empty. Desorption follows from that by detailed balance. “At once” marks a constant over kT/h, about 10¹³ s⁻¹, where this theory fails and no spread is given. A reaction's rate is how fast an unreacted site is converted for good, if that were its only reaction. A product can fall back until its by-product leaves, or until a further step uses it up, which is assumed to take a second. Only the time that a site spends unreacted is counted, unless a reaction's note says otherwise, so a rate can exceed that step's. The rate includes the wait for a molecule, so it can't exceed the collisions, and methods that all reach that limit may still differ on the barrier. Tunnelling, other conformers and a weakly bound molecule's free gliding are left out, so the spread isn't the whole error. These are single steps on an ideal face, and not rates of growth.", "celsius": [150, 250, 350], "pressures_Pa": {"precursor": 10}}, "surfaces": {"Cu(111)": {"is": "bare Cu(111)", "work_function_eV": {"r²SCAN+rVV10": 4.93}}, "ZnO": {"is": "hydroxylated wurtzite ZnO(0001), with 5.6 bridging OH per nm²", "note": "The slab is undoped, so the field of the crystal's spontaneous polarisation isn't screened by carriers.", "slab's_band_edges_from_the_vacuum_eV": {"r²SCAN+rVV10": {"highest_filled": -4.23, "lowest_empty": -2.67}, "HSE06-D3(BJ)": {"highest_filled": -4.99, "lowest_empty": -2.13}}}}, "precursor_on_the_clean_surfaces": {"Cu(111)": {"cell": "0.88 nm², 64 atoms before the gas, 4×4 k-points and 510 eV", "whole_molecule": {"held_by": "4 bonds between its Hf and the face's Cu and 3 bonds between its Cl and the face's Cu", "shortest_distances_Å": {"its Hf to the face's Cu": 2.51, "its Cl to the face's Cu": 2.43}, "its_most_stretched_bond": "Hf–Cl, by 8%", "bader_charge_of_the_bound_molecule_e": -0.3, "binding_energy_eV": {"r²SCAN+rVV10": -1.24, "rev-vdW-DF2": -0.72, "optB88-vdW": -0.78, "spread": "0.52 eV (42%)"}, "vibrations": "calculated", "desorption": {"log10_prefactor_per_second_at_250_C": 16.5, "log10_rate_constant_per_second": {"r²SCAN+rVV10": [3.0, 5.6, 7.4], "rev-vdW-DF2": [9.2, 10.6, 11.6], "optB88-vdW": [8.5, 10.1, 11.1], "spread": [6.2, 5.0, 4.2]}}}, "fastest_reaction_by_r²SCAN+rVV10_at_250_C": {"equation": "HfCl₄ → HfCl₃* + Cl*", "doubts": ["Some of these results are doubtful; see the notes after them."], "sort": "scission of its Hf–Cl bond", "lengths_at_its_top_Å": {"Hf–Cl, parting": 2.95}, "bader_charge_of_the_gas's_atoms_at_its_end_e": -0.21, "barrier_eV": {"r²SCAN+rVV10": 0.13, "rev-vdW-DF2": 0.08, "optB88-vdW": 0.08, "spread": "0.05 eV (38%)"}, "top_eV": {"r²SCAN+rVV10": -1.11, "rev-vdW-DF2": -0.64, "optB88-vdW": -0.7, "spread": "0.47 eV (42%)"}, "reaction_energy_eV": {"r²SCAN+rVV10": -1.19, "rev-vdW-DF2": -0.71, "optB88-vdW": -0.77, "spread": "0.48 eV (40%)"}, "vibrations": "calculated", "log10_prefactor_per_second_at_250_C": 12.8, "notes_on_the_results": {"doubts": ["By r²SCAN+rVV10 at 250 °C its product mostly falls back, so its rate rests on the assumed further step, and would be higher if that is quicker, as when its parts move apart on the metal or one of them desorbs."]}}, "log10_rate_of_the_fastest_reaction_per_site_per_second": {"r²SCAN+rVV10": [0.0, -1.4, -3.1], "rev-vdW-DF2": [-4.6, -6.1, -7.0], "optB88-vdW": [-3.9, -5.5, -6.5], "spread": [4.6, 4.7, 3.9]}}, "ZnO": {"cell": "1.08 nm², 114 atoms before the gas, 1×1 k-points and 540 eV", "doubts": ["Some of these results are doubtful; see the notes after them."], "whole_molecule": {"held_by": "1 bond between its Hf and the face's O and 3 bonds between its Cl and the face's Zn", "shortest_distances_Å": {"its Hf to the face's O": 1.84, "its Cl to the face's Zn": 2.41}, "its_most_stretched_bond": "Hf–Cl, by 11%", "bader_charge_of_the_bound_molecule_e": -0.25, "binding_energy_eV": {"r²SCAN+rVV10": -3.83, "rev-vdW-DF2": -3.35, "optB88-vdW": -3.55, "HSE06-D3(BJ)": -4.12, "ωB97M-V": -3.83, "spread": "0.77 eV (20%)"}, "vibrations": "calculated", "desorption": {"log10_prefactor_per_second_at_250_C": 17.9, "log10_rate_constant_per_second": {"r²SCAN+rVV10": [-26.0, -17.6, -11.9], "rev-vdW-DF2": [-20.3, -13.0, -8.0], "optB88-vdW": [-22.7, -14.9, -9.7], "HSE06-D3(BJ)": [-29.5, -20.4, -14.3], "ωB97M-V": [-26.1, -17.7, -12.0], "spread": [9.2, 7.4, 6.3]}}}, "fastest_reaction_by_r²SCAN+rVV10_at_250_C": {"equation": "HfCl₄ → HfCl₃* + Cl*", "doubts": ["Some of these results are doubtful; see the notes after them."], "sort": "scission of its Hf–Cl bond", "lengths_at_its_top_Å": {"Hf–Cl, parting": 2.55, "Hf–O, forming": 2.2, "Cl–Zn, forming": 2.69}, "bader_charge_of_the_gas's_atoms_at_its_end_e": -0.21, "barrier_eV": {"r²SCAN+rVV10": 0.49, "rev-vdW-DF2": 0.48, "optB88-vdW": 0.47, "HSE06-D3(BJ)": 0.53, "ωB97M-V": 0.33, "spread": "0.20 eV (41%)"}, "top_eV": {"r²SCAN+rVV10": -3.34, "rev-vdW-DF2": -2.87, "optB88-vdW": -3.07, "HSE06-D3(BJ)": -3.58, "ωB97M-V": -3.5, "spread": "0.71 eV (21%)"}, "reaction_energy_eV": {"r²SCAN+rVV10": -4.38, "rev-vdW-DF2": -3.94, "optB88-vdW": -4.12, "HSE06-D3(BJ)": -4.72, "ωB97M-V": -4.43, "spread": "0.78 eV (18%)"}, "vibrations": "calculated", "log10_prefactor_per_second_at_250_C": 12.8, "notes_on_the_results": {"doubts": ["Its reaction energy is that of a lower form of the product, to which no way was calculated."]}}, "log10_rate_of_the_fastest_reaction_per_site_per_second": {"r²SCAN+rVV10": [4.2, 4.1, 4.0], "rev-vdW-DF2": [4.2, 4.1, 4.0], "optB88-vdW": [4.2, 4.1, 4.0], "HSE06-D3(BJ)": [4.2, 4.1, 4.1], "ωB97M-V": [4.2, 4.1, 4.0], "spread": [0.0, 0.0, 0.1]}, "other_reactions": [{"equation": "O–H* + HfCl₄ → O–HfCl₃* + HCl", "doubts": ["Some of these results are doubtful; see the notes after them."], "r²SCAN+rVV10": {"top_eV": -2.87, "reaction_energy_with_the_by_product_in_the_gas_eV": -2.18}, "notes_on_the_results": {"doubts": ["Its path passes through a minimum at -4.38 eV in r²SCAN+rVV10, and its rate includes the wait there, with another state's vibrations standing in for that minimum's."]}}], "notes_on_the_results": {"doubts": ["The face has rearranged under the bound molecule, in that 7 of its Zn–O and 1 of its O–H bonds parted. The binding includes that, and no barrier to it was searched for."]}}}, "comparison": {"about": "These are calculated steps on ideal slabs, and no forecast of whether or where a film grows, even where the methods agree. A rule that we built on such steps called 22 of 50 published cases of selective deposition rightly (44%), where always saying “no selectivity” gets 25. What follows comes from the same states as the rates above. The precursor's uptake is how often an empty site gains it for at least a second. Where the bound molecule stays that long, every collision is assumed to count, less any that a calculated saddle before that state turns back. Otherwise it's the collisions times the chance of its likeliest reaction that leaves its central atom there. It has a range where a product can fall back or carry that atom off, or where the whole molecule, if it ignored its neighbours, would fill most sites but leaves within a second, as the further step that uses that state up takes a second or no time. Where r²SCAN+rVV10 has a by-product leave within that second, its calculated exit is the further step, and gives no range.", "log10_of_the_precursor's_uptake_on_Cu(111)_over_that_on_ZnO": {"r²SCAN+rVV10": ["-3.0 to 0.0", "-5.5 to 0.0", "-7.2 to 0.0"], "rev-vdW-DF2": ["-8.8 to 0.0", "-10.2 to 0.0", "-11.1 to -0.1"], "optB88-vdW": ["-8.1 to 0.0", "-9.6 to 0.0", "-10.6 to 0.0"], "spread": [5.8, 4.7, 3.9]}, "at_250_C": "By r²SCAN+rVV10, on Cu(111) the precursor is taken up by reacting (HfCl₄ → HfCl₃* + Cl*), at about 10^-1 s⁻¹, or at about 10^4 s⁻¹ if that product, which can fall back, is used up at once. On ZnO the precursor binds by 3.8 eV and stays, and is assumed to be taken up at every collision, which is an upper limit, as any barrier on its way in is left out. On ZnO the face has to rearrange to reach its bound state. Its calculated uptake is left undecided between the two by all 3 methods."}, "run_times": {"about": "Measured hours of all the calculations that this pair draws on, most of which other records share. A card is a GPU.", "programs": ["dft", "dft", "PET-MAD-S 1.6.0", "simple-dftd3 1.7"], "r²SCAN+rVV10": {"core_hours": 154.27}, "rev-vdW-DF2": {"core_hours": 16.73}, "optB88-vdW": {"core_hours": 14.57}, "HSE06-D3(BJ)": {"core_hours": 28.0}, "ωB97M-V": {"core_hours": 48.97}, "searches, and other runs": {"core_hours": 74.71, "card_hours": 0.07}}}